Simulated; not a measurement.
{"formula": "MnNi5Pt6", "space_group": "Cmmm", "property": "plasma frequency and Fermi velocity", "method": {"name": "r²SCAN", "program": "The DFT code and BoltzTraP2 26.3.1", "known_error": "In our tests on 28 metals, its plasma frequencies missed the measured ones by 13% in the median and were mostly too high, most of all in the magnets Fe and FeSn, at 1.7 and 2.6 times the measured."}, "notes": ["BoltzTraP2 interpolated the bands from 11292 irreducible k-points. The sums over the Fermi surface are at 300 K, without spin–orbit coupling. The plasma frequency is Drude's, unscreened. All electrons are taken to have one mean free path λ, which isn't calculated. Correlations that make electrons heavier are left out.", "These are the figures of the magnetic order that is given, and can change much with that order.", "The remaining notes are on the crystal's structure and ground state.", "r²SCAN can give a metal moments that are too large, or that the real one lacks, and can choose the wrong order."], "structure": {"cell": {"a": 3.843, "b": 11.513, "c": 7.261}, "sites": [["Mn", "2a", 0, 0, 0], ["Ni", "2d", 0, 0, 0.5], ["Ni", "4i", 0, 0.3331, 0], ["Ni", "4j", 0, 0.3349, 0.5], ["Pt", "4l", 0, 0.5, 0.2566], ["Pt", "8n", 0, 0.1679, 0.2518]], "relaxed_in": "r²SCAN", "starting_structure": "a calculated one from the Alexandria database"}, "values": {"plasma_frequency_eV": 5.62, "rms_fermi_velocity_1e5_m_per_s": 4.23, "resistivity_times_mean_free_path_1e-16_ohm_m2": 8.71, "lowest_plasma_frequency_eV": 4.88, "highest_plasma_frequency_eV": 6.12, "resistivity_times_mean_free_path_along_best_axis_1e-16_ohm_m2": 7.27, "resistivity_times_mean_free_path_along_worst_axis_1e-16_ohm_m2": 11.1, "spin_polarisation_of_current_percent": 54}, "ground_state": {"method": "r²SCAN", "program": "dft", "energy_above_hull_meV_per_atom": 13, "magnetic_order": "ferromagnetic"}, "notes_on_the_results": {"notes": ["The plasma frequency is 6.12 eV along a, 5.77 along b and 4.88 along c, with a root mean square of 5.62.", "The resistivity times λ is 7.27 × 10⁻¹⁶ Ω m² along a, 8.54 along b and 11.1 along c, with a harmonic mean of 8.71.", "The mean plasma frequency is 4.93 eV for the majority spin and 2.68 eV for the minority spin, which add in squares. In these sums the two spins have 0.20 and 0.71 states per eV and atom, with root-mean-square velocities of 7.92 and 2.28 × 10⁵ m/s. With one relaxation time, the current's spin polarisation is 54%, in favour of the majority spin."]}, "run_times": {"this_property": ["r²SCAN single point with band energies, 60 runs (12 atoms, 540 k-points, spin-polarised): from 25 s (bands at 330 k-points) to 68 s (bands at 320 k-points) on 16 vCPUs (AMD EPYC), summing to 40 min.", "BoltzTraP2, band interpolation and Boltzmann transport, 4 runs (12 atoms): from 37 s (22 bands, 88 irreducible k-points) to 64 s (23 bands, 1,463 irreducible k-points) on 4 vCPUs (AMD EPYC), summing to 3.3 min.", "BoltzTraP2, band interpolation and Boltzmann transport, 2 runs (12 atoms, 23 bands): 93 s (3,962 irreducible k-points) and 7.7 min (11,292 irreducible k-points) on 32 vCPUs (AMD EPYC).", "Together these used 16 vCPU-hours."]}}